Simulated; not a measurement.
{"material": "amorphous Al₄₉Si₃₄La₁₇ oxynitride with 8% N", "family": "silicate glasses and oxynitrides", "design": {"base": "Al", "second": "Si", "second_percent": 34, "third": "La", "third_percent": 17, "fourth": null, "fourth_percent": 0, "nitrogen": 8}, "nominal_atomic_percent": {"Al": 18.8, "La": 6.52, "N": 4.93, "O": 56.69, "Si": 13.05}, "method": "The learned potential PET-MAD-S 1.6 cooled 6 melts of about 100 atoms (starting temperature 3900 to 4400 K) at 85 to 96 K/ps, with its pressure corrected to DFT's, to 45% of their starting temperature, and then to 300 K in a few ps. r²SCAN+rVV10 then relaxed each glass's atoms and volume at 0 K. Springs kept the hot anions from pairing. So fast a quench leaves more disorder than a real glass has, and the composition may really crystallise or unmix. VASP then calculated the cells in r²SCAN+rVV10 at one k-point, without spin. A cell counts as relaxed if no force is over 0.15 eV/Å. A learned potential proposes how the ions follow a strain or a field, and directions in which it slides are pinned. That can leave one cell's modulus a fifth too high. The moduli are Voigt's averages, an upper bound. Neighbours are counted within 1.32 times the cation's usual distance to its three nearest anions, and their means are over the cations. The mean bond length averages each kind of bond's median. The formation energy is from the elements' crystals and molecules, whose runs had their own cutoff and k-meshes, with no correction. ε∞ and the Born charges are plain r²SCAN's. The spectrum is VASP's r²SCAN+U, with a U of 3 eV on La's 4f shell, in Dudarev's form. It is of independent electrons on a 2×2×2 mesh, with the empty bands raised by HSE06's shift from r²SCAN+U's levels. Tauc's line is fitted where α is 30,000 to 200,000 per cm, and no gap is given where it ends well below the cells' lowest transitions. The index is at 633 nm, from ε∞ in a finite field, with that spectrum's dispersion.", "check_against_measurements": {"summary": "Against measurements on dense films and bulk glasses of oxides and oxynitrides, this method's mean error, and its root-mean-square error in a change, were: density 1% low and 5% (45 cases); Young's modulus 18% low and 21% (29 cases); index 1% high and 3% (34 cases); dielectric constant κ 3% low and 37% (76 cases); Tauc gap 13% low and 23% (31 cases, and 1 with no value). Over amorphous materials of all sorts, they were 1% high and 2% for 50 bond lengths, and 1% high and 13% for 53 coordination numbers. No formation energy or thermal conductivity was compared. Those cases had no U on La, so the Tauc gap and the index with it haven't been compared with measurements.", "properties": {"density": {"bar": "met", "least_change_taken_as_resolved": "12%"}, "Young's modulus": {"bar": "missed, with an error in a change of 21% (23% among films), against a bar of 11% and 64% for predicting no change", "least_change_taken_as_resolved": "26%"}, "refractive index": {"bar": "missed, with an error in a change of 4.1% among films, against a bar of 3.5% and 19% for predicting no change", "least_change_taken_as_resolved": "7%"}, "dielectric constant κ": {"bar": "missed, with an error in a change of 37% (45% among films), against a bar of 15% and 90% for predicting no change", "least_change_taken_as_resolved": "57%"}, "Tauc gap": {"bar": "missed, with an error in a change of 23%, against a bar of 9% and 39% for predicting no change", "least_change_taken_as_resolved": "26%"}, "mean bond length": {"bar": "missed, with an error in a change of 2.7% among films, against a bar of 2% and 22% for predicting no change", "least_change_taken_as_resolved": "4%"}, "mean coordination number": {"bar": "missed, with an error in a change of 13% (15% among films), against a bar of 10% and 69% for predicting no change", "least_change_taken_as_resolved": "17%"}}}, "density_g_per_cm3": {"mean": 3.605, "standard_error": 0.03, "cells": 6}, "youngs_modulus_gpa": {"mean": 103.945, "standard_error": 3.708, "cells": 6}, "refractive_index": {"mean": 1.734, "standard_error": 0.004, "cells": 4}, "static_dielectric_constant": {"mean": 10.161, "standard_error": 0.546, "cells": 4}, "tauc_gap_ev": {"mean": 5.349, "standard_error": 0.191, "cells": 4}, "mean_coordination": {"mean": 4.704, "standard_error": 0.023, "cells": 6}, "mean_bond_length_angstrom": {"mean": 1.946, "standard_error": 0.01, "cells": 6}, "formation_energy_ev_per_atom": {"mean": -3.057, "standard_error": 0.004, "cells": 6}, "reuss_lower_bound_on_youngs_modulus_gpa": 91.726, "neighbours": {"Al": {"N": {"number": 0.398, "median_distance_angstrom": 1.861}, "O": {"number": 3.947, "median_distance_angstrom": 1.794}}, "La": {"N": {"number": 0.462, "median_distance_angstrom": 2.609}, "O": {"number": 6.615, "median_distance_angstrom": 2.544}}, "N": {"Al": {"number": 1.5, "median_distance_angstrom": 1.861}, "La": {"number": 0.6, "median_distance_angstrom": 2.609}, "Si": {"number": 1.367, "median_distance_angstrom": 1.708}}, "O": {"Al": {"number": 1.316, "median_distance_angstrom": 1.794}, "La": {"number": 0.761, "median_distance_angstrom": 2.544}, "Si": {"number": 0.808, "median_distance_angstrom": 1.635}}, "Si": {"N": {"number": 0.526, "median_distance_angstrom": 1.708}, "O": {"number": 3.513, "median_distance_angstrom": 1.635}}}, "spectrum": {"note": "Near and below the gap it includes the defect states that so fast a quench leaves.", "photon_energy_ev": [4.3, 4.8, 5.3, 5.8, 6.3, 6.8, 7.3, 7.8, 8.3], "epsilon_2": [0.0, 0.001, 0.019, 0.11, 0.267, 0.506, 0.829, 1.285, 1.877]}, "notes_on_the_results": {"remarks": ["HSE06's highest filled and lowest empty levels at Γ, which may be a defect's, lie 4.79, 4.77, 5.10, 4.87 eV apart in the cells. It puts the six levels on each side of the gap 1.08 eV further apart, on average, than r²SCAN+U does.", "Tauc's line is fitted to the cells' mean r²SCAN+U spectrum of independent electrons, raised by that much, where α is 30,000 to 200,000 cm⁻¹. α first reaches 10,000 cm⁻¹ at 5.75 eV and 100,000 cm⁻¹ at 6.95 eV.", "The cells' own indices are 1.729, 1.726, 1.737, 1.744, and those cells' mean density is 3.640 g/cm³."]}, "run_times": ["melt and quench on the learned potential PET-MAD-S 1.6 (with VASP's single points, to correct its pressure), 6 runs (99 to 104 atoms): 6,514 to 7,667 s each on 4 vCPUs (AMD EPYC).", "r²SCAN+rVV10 relaxation in VASP, 6 runs (99 to 104 atoms): 409 to 1,171 s each on 16 vCPUs (AMD EPYC).", "r²SCAN response to a field in VASP, 4 runs (99 atoms): 921 to 2,115 s each on 16 vCPUs (AMD EPYC, Intel Xeon).", "r²SCAN response to a field in VASP (again, by damped steps, as the Born charges had missed their sum rule) (99 atoms): 6,029 s on 16 vCPUs (AMD EPYC).", "r²SCAN+rVV10 force constants in VASP, 4 runs (99 atoms): 724 to 878 s each on 16 vCPUs (AMD EPYC).", "r²SCAN+rVV10 elastic constants in VASP, 6 runs (99 to 104 atoms): 847 to 1,632 s each on 16 vCPUs (AMD EPYC, Intel Xeon).", "HSE06 levels in VASP, 4 runs (99 atoms): 132 to 243 s each on 16 vCPUs (AMD EPYC, Intel Xeon).", "r²SCAN+U levels in VASP, 4 runs (99 atoms): 141 to 254 s each on 4 vCPUs (AMD EPYC).", "r²SCAN+U optical spectrum in VASP, 4 runs (99 atoms): 507 to 695 s each on 16 vCPUs (AMD EPYC, Intel Xeon)."]}